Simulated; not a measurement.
{"formula": "GeSi7", "space_group": "P-43m", "property": "relaxed structure and formation energy", "method": {"name": "r²SCAN", "program": "dft", "known_error": "On alloys and other crystals with few anions or none in our tests, it missed measured formation enthalpies by 0.05 eV per atom and volumes by 1.5% on average."}, "notes": ["A learned potential took the relaxation's first steps, and DFT finished it. No distortion of lower symmetry was looked for, except any that an order of spins or orbitals brings, so the crystal may be unstable against one.", "The hull is built from a list of measured and predicted phases of these elements, in the same method. Most of those were relaxed by a learned potential and then loosely by DFT, which in a few left the potential's cell as it was.", "A label such as Si1 counts that element's sites, in the structure's order.", "The formation energy is relative to diamond Ge and diamond Si.", "Our list of phases has no other structure of this formula, so none was compared.", "The relaxed crystal is itself among the listed phases, one from the Materials Project."], "caution": "Some of these results are doubtful; see the notes after them.", "structure": {"cell": {"a": 5.469}, "sites": [["Ge", "1a", 0, 0, 0], ["Si", "3c", 0, 0.5, 0.5], ["Si", "4e", 0.2524, 0.2524, 0.2524]], "relaxed_in": "r²SCAN", "before_relaxation": {"source": "a calculated one from the Materials Project", "space_group": "P-43m", "cell": {"a": 5.465}, "sites": [["Ge", "1a", 0, 0, 0], ["Si", "3c", 0, 0.5, 0.5], ["Si", "4e", 0.2526, 0.2526, 0.2526]]}}, "values": {"formation_energy_eV_per_atom": 0.004, "energy_above_hull_meV_per_atom": 4, "cohesive_energy_eV_per_atom": 4.57, "band_gap_eV": 0.59, "gap_is_direct": true, "least_direct_gap_eV": 0.59, "density_g_per_cm3": 2.73, "volume_Å3_per_atom": 20.44, "magnetic_order": "none", "dimensions_of_bonding": 3, "is_polar": false, "nearest_neighbours_Å": {"Si–Si": 2.36, "Ge–Si": 2.39}, "neighbours": {"Ge": "4 Si at 2.39 Å [tetrahedron]", "Si1": "4 Si at 2.36 Å [tetrahedron]", "Si2": "3 Si at 2.36 Å and 1 Ge at 2.39 Å"}, "lowest_mixture_of_other_formulas": [{"formula": "Si", "share_of_atoms": 0.875}, {"formula": "Ge", "share_of_atoms": 0.125}], "energy_above_that_mixture_meV_per_atom": 4}, "notes_on_the_results": {"notes": ["With a gap as narrow as this crystal's, r²SCAN can put the wrong valley lowest, as it does in Ge.", "No moments survive from a start with parallel spins.", "The band gap is direct, at Γ.", "At its size, the gap in r²SCAN is typically 20 to 40% too narrow, by our tests, and can be under half the real one."]}, "run_times": {"relaxation_and_ground_state": ["The learned potential PET-MAD, first guess at the structure, which DFT may not use (8 atoms): 11 s on 4 vCPUs (Intel Xeon).", "r²SCAN single point, 2 runs (8 atoms): 3 s (256 k-points) and 9 s (54 k-points, spin-polarised) on 4 vCPUs (AMD EPYC).", "r²SCAN relaxation (8 atoms, 108 k-points, 3 steps): 4 s on 4 vCPUs (AMD EPYC).", "r²SCAN single point with band energies, 3 runs (8 atoms, 128 k-points): from 2 s (bands at 9 k-points) to 5 s (bands at 48 k-points) on 4 vCPUs (AMD EPYC), summing to 9 s.", "Together these used 2.4 vCPU-minutes."]}}